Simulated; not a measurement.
{"formula": "WNi8Ir2", "space_group": "P-1", "property": "orbital make-up of the electronic states", "method": {"name": "r²SCAN, with Löwdin's projections of the states", "program": "our DFT code", "known_error": "In our tests on 61 crystals, our DFT code and VASP agreed within 0.05 eV on a centre and 1 point on a share nine times in ten, but another choice of orbitals often changes a share by 10 to 60% of itself, and typically moves a centre by 0.1 eV, or by 0.3 for an early metal's d and 0.7 for a metal's p."}, "notes": ["Our DFT code projects the states on free atoms' orbitals, made orthogonal by Löwdin's method, and our own script averages over energy, so counts and shares are approximate.", "A shell's centre is the mean energy of the middle 80% of its filled states, over all its element's atoms, and its marks are the means around their 10% and 90% points. Its count includes its share of the bonds, so a formally empty shell has one too.", "Energies are from the Fermi level, and states are counted down to −12 eV, or −17 for W 5d. A shell may have gaps between its marks, so its centre is a mean and needn't be a level. Weight in a distant band can pull a mark far out, and the centre too.", "Densities of states are of both spins, and are converged to about 5%, except beside narrow peaks and in dips. Those at the Fermi level are averaged over about 0.1 eV, so beside a steep edge they take in its tail.", "The rest of the states lies in shells that aren't named, such as most elements' outer s, or in no orbital, as between the atoms. Most metals' empty p shells aren't projected on, so their neighbours' counts and shares take in part of that weight.", "These states are calculated without spin–orbit coupling, which would split Ir 5d and W 5d."], "caution": "The crystal's structure or ground state is in some doubt; see the notes after the results.", "structure": {"cell": {"a": 4.378, "b": 4.455, "c": 6.678, "alpha": 89.41, "beta": 83.45, "gamma": 80.18}, "sites": [["W", "1a", 0, 0, 0], ["Ni", "2i", 0.0859, 0.8182, 0.6392], ["Ni", "2i", 0.1799, 0.6378, 0.2669], ["Ni", "2i", 0.272, 0.4552, 0.9111], ["Ni", "2i", 0.4527, 0.0922, 0.1792], ["Ir", "2i", 0.3641, 0.2726, 0.5496]], "relaxed_in": "r²SCAN", "starting_structure": "a calculated one from the Alexandria database"}, "values": {"filled_shells": {"W 5d": {"electrons_per_atom": 5.0, "centre_eV": -3.69, "lower_mark_eV": -5.5, "upper_mark_eV": -1.1}, "Ni 3d": {"electrons_per_atom": 8.8, "centre_eV": -2.15, "lower_mark_eV": -4.3, "upper_mark_eV": -0.6}, "Ir 5d": {"electrons_per_atom": 8.0, "centre_eV": -3.89, "lower_mark_eV": -6.1, "upper_mark_eV": -0.7}}, "states_at_the_fermi_level_per_eV_per_atom": 0.95, "mean_states_per_eV_per_atom_in_ranges_from_the_fermi_level": {"−1.5 to 0 eV": 1.68, "−0.3 to 0 eV": 1.09, "0 to 0.3 eV": 0.87, "0 to 1.5 eV": 0.75}, "shares_at_the_fermi_level_percent": {"Ni 3d": 65, "Ir 5d": 24, "W 5d": 5, "the rest": 6}, "states_at_the_fermi_level_per_eV_per_atom_of_its_element": {"W 5d": 0.55, "Ni 3d": 0.85, "Ir 5d": 1.23}}, "ground_state": {"method": "r²SCAN", "program": "our DFT code", "energy_above_hull_meV_per_atom": 92, "magnetic_order": "ferromagnetic", "kind_of_order_is_decided_in_this_method": false}, "notes_on_the_results": {"notes": ["Within 1.5 eV of the Fermi level the density of states, per eV and atom and averaged over about 0.1 eV, is highest (2.11) at −1.40 eV. Within 1.5 eV of the Fermi level it is lowest (0.53) at +1.45 eV.", "The remaining notes are on the crystal's structure and ground state.", "The magnetic order is undecided, since the lowest states are too close to rank with confidence. DFT often gives a metal weak moments that the real one lacks, so this one's may not be real."]}, "run_times": {"this_property": ["Our DFT code, r²SCAN single point with density of states (11 atoms, 384 k-points, 2,250-point k-mesh for the density of states, spin-polarised): 4.9 min on 16 vCPUs (Intel Xeon)."]}}